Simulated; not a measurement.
{"material": "amorphous Ga₂O₃", "defect": "Hf in place of Ga", "method": "These results are calculated by density functional theory, in the hybrid HSE06 unless a key names another functional. The film is modelled by 6 periodic cells, with no surface, which were chosen from 8 for a low energy and a wide gap. First the learned potential PET-MAD-S 1.6 quenched them from the melt at about 50 K/ps, with springs to keep hot anions from pairing. r²SCAN then aged each by keeping whichever of over 100 local disturbances lowered it, and r²SCAN+rVV10 relaxed it to zero stress. Plain r²SCAN then relaxed its atoms once more. Each site is a random Ga atom of a cell. The film only relaxes about the defect, and isn't melted or annealed with it, so an impurity that was there during growth may be bonded otherwise. Our plane-wave PAW DFT code relaxed each charge at fixed volume and spin, first in r²SCAN (500 eV) from distorted starts and from the neighbouring charges' structures, and then in HSE06 (450 eV) from the best of those, at the k-point (¼, ¼, ¼), with Γ too for the band edges. Spin–orbit coupling and zero-point motion are left out. Charged cells have Kumagai and Oba's correction, and vertical levels that of Gake et al., both in our own code, with the film's dielectric constants from perturbation theory in r²SCAN, at Γ in one to three of its cells.", "known_error": "In our tests, mostly on vacancies, H and main-group guests in oxides and nitrides, a site's thermodynamic level in HSE06 moved by 0.05 eV in VASP at the same structures (root mean square), by 0.2 in a cell four times as large, and by 0.2 with 60% more starts, which moved a mean of six sites by 0.1. Most hardly moved, and a few by 1 eV or more. Those starts moved HSE06's vertical levels by 0.4 eV, and formation energies in both HSE06 and r²SCAN by 0.2, apart from two sites in Si₃N₄. Where we compared them, HSE06's gaps of such cells lay from about 1.5 eV under measured ones (SiO₂ and AlN) to about 1 over (Nb₂O₅), so whether a level near an edge is in a real film's gap isn't settled.", "check_against_measurements": "In HSE06, eleven vertical levels in amorphous oxides were 0.9 eV from measured absorption, photoemission and detrapping energies (root mean square), which misses our bar of 0.6, though an absorption also has the attraction that these leave out. The error in a change was 1.2 eV, against 2.1 for predicting none. HSE06's thermodynamic levels in two silicate glasses failed against redox potentials in melts: under 80% of pairs were in order, and changes were worse than predicting none. A melt compensates each charge and these cells don't, and the errors follow the defect's charge, by about 1 eV for each unit.", "definitions": "A level is the Fermi level at which two relaxed charges are equal in energy, whatever barrier lies between them. A vertical level keeps the atoms of its first charge, and has no attraction between electron and hole. Each method's edges are its own highest filled and lowest empty levels of the same cell with nothing added. They can be tail states, and they and the film's own traps can lie on the miscoordinated atoms that a fast quench leaves. U is the level at which a charge gains an electron less that at which it loses one. It is given only at sites where every carrier is on or beside the defect, and the spin on the Hf changes in both steps with no bond between anions made or broken, so its mean needn't be the difference of the mean levels. A carrier counts as spread if under about half of it lies in a sphere of 15 atoms' volume. So small a cell can't hold a shallow, hydrogen-like state. A state with no unpaired electron is spin-restricted. Each method has its own state of each charge, which is the lowest that it found, except that one with a spread carrier has to be 0.7 eV lower to count, and one with a carrier trapped elsewhere 0.5 eV. Charges that weren't tried can be lower, as the film itself can trap further carriers. A bond is any contact within 0.45 Å of the covalent radii's sum that no third atom bridges at over 80°. Formation energies have the Fermi level at the method's own valence edge, and exchange atoms with hcp Hf and α-Ga. They leave out what the glass itself gained, where undoing the defect shows a gain. If the Hf held all the change, its formal valence would be the charge plus 3. An atom's spin or share is that in its Voronoi cell.", "charges_tried": ["+1", "0", "−1"], "site": "6 of 6", "place_angstrom": [1.18, 8.7, 1.13], "bonds_of_the_Ga_that_was_there_in_r2scan": "O at 1.77, O at 1.86, O at 1.88, O at 1.89 Å", "the_host_cells_atoms_by_number_of_bonds_in_r2scan": {"Ga": {"4": 22, "5": 18, "6": 2}, "O": {"2": 3, "3": 56, "4": 4}}, "structure_before_relaxing_made_from_the_r2scan_host": {"lattice_angstrom": [[10.767, -0.296, 0.068], [-0.297, 10.896, -0.041], [0.068, -0.041, 10.843]], "positions_angstrom": {"Ga1": [1.14, 9.29, 4.59], "Ga2": [8.13, 7.17, 9.25], "Ga3": [4.79, 4.86, 0.23], "Ga4": [2.76, 0.01, 2.78], "Ga5": [1.93, 0.48, 8.75], "Ga6": [10.46, 2.01, 8.88], "Ga7": [9.62, 10.47, 2.36], "Ga8": [2.63, 6.65, 9.75], "Ga9": [4.43, 1.13, 6.6], "Ga10": [5.37, 4.27, 3.19], "Ga11": [-0.05, 8.77, 7.74], "Ga12": [5.37, 4.88, 6.39], "Ga13": [1.69, 6.55, 6.71], "Ga14": [8.33, 4.07, 7.97], "Ga15": [5.57, 1.28, 2.25], "Ga16": [6.08, 7.31, 3.98], "Ga17": [6.95, 11.04, 4.67], "Ga18": [4.02, 10.32, 0.0], "Ga19": [9.45, 6.31, 5.85], "Ga20": [8.25, 4.19, 0.0], "Ga21": [6.28, 8.05, 6.69], "Ga22": [5.65, 3.15, 8.64], "Ga23": [2.65, 7.14, 3.75], "Ga24": [8.39, 2.48, 2.87], "Ga25": [3.41, 2.12, 11.18], "Ga26": [9.33, 2.96, 5.45], "Ga27": [10.01, 5.32, 2.82], "Ga28": [4.48, 9.49, 4.92], "Ga29": [5.53, 7.92, 10.11], "Ga30": [7.33, 6.42, 1.52], "Ga31": [8.85, 9.33, 5.57], "Ga32": [0.51, 1.8, 3.92], "Ga33": [7.67, 0.89, 7.79], "Ga34": [2.63, 3.78, 7.97], "Ga35": [0.85, 4.3, 10.81], "Ga36": [6.8, 9.46, 1.71], "Ga37": [7.45, 1.35, 10.71], "Ga38": [3.2, 9.1, 7.88], "Ga39": [9.34, 10.01, 10.29], "Ga40": [2.76, 3.79, 5.13], "Ga41": [2.18, 4.18, 2.38], "O42": [0.66, 10.89, 3.37], "O43": [6.39, 8.95, 4.95], "O44": [4.17, 9.08, 9.45], "O45": [4.62, 4.16, 4.86], "O46": [1.85, 3.05, 0.83], "O47": [8.11, 0.2, 9.44], "O48": [8.92, 5.49, 1.32], "O49": [6.5, -0.11, 2.95], "O50": [2.04, 2.83, 3.69], "O51": [9.03, 2.27, 7.66], "O52": [2.38, 5.37, 3.85], "O53": [0.07, 2.28, 5.57], "O54": [6.5, 7.65, 8.47], "O55": [3.31, 2.58, 6.48], "O56": [-0.04, 7.01, 7.15], "O57": [5.67, 0.92, 0.41], "O58": [4.03, 4.42, 1.88], "O59": [1.33, 8.23, 2.96], "O60": [5.92, 6.48, 5.75], "O61": [3.74, 1.43, 2.11], "O62": [6.7, 3.9, 7.17], "O63": [8.67, 10.06, 3.92], "O64": [8.17, 10.5, 0.97], "O65": [7.73, 10.59, 6.42], "O66": [5.39, 0.42, 5.21], "O67": [0.04, 0.58, 9.38], "O68": [8.01, 1.86, 4.66], "O69": [8.22, 2.55, 1.02], "O70": [10.43, 9.47, 0.98], "O71": [10.1, 3.4, 10.07], "O72": [6.35, 2.79, 2.83], "O73": [1.39, 9.46, 8.58], "O74": [2.65, 9.86, 1.26], "O75": [4.5, 3.23, 10.19], "O76": [6.45, 5.7, 3.11], "O77": [9.35, 8.56, 9.07], "O78": [8.32, 7.74, 6.36], "O79": [4.35, 6.46, 10.46], "O80": [1.32, 7.36, -0.02], "O81": [1.92, 4.76, 6.51], "O82": [9.19, 4.58, 6.39], "O83": [7.26, 7.95, 2.61], "O84": [0.71, 5.12, 1.68], "O85": [3.22, 0.03, 7.41], "O86": [4.56, 8.86, 6.66], "O87": [2.82, 10.2, 4.4], "O88": [4.4, 4.49, 7.96], "O89": [2.01, 4.9, 9.48], "O90": [1.53, 2.37, 8.52], "O91": [10.02, 1.42, 2.63], "O92": [5.3, 9.14, 0.75], "O93": [4.32, 7.93, 3.7], "O94": [5.84, 1.42, 7.87], "O95": [7.25, 7.6, 0.01], "O96": [9.37, 3.82, 3.69], "O97": [3.19, 0.66, 10.14], "O98": [7.31, 2.98, 9.57], "O99": [10.65, 9.31, 6.05], "O100": [2.78, 7.21, 8.01], "O101": [6.56, 5.01, 0.49], "O102": [8.53, 5.39, 9.23], "O103": [2.04, 7.79, 5.41], "O104": [9.96, 6.56, 4.15], "Hf105": [1.18, 8.7, 1.13]}}, "gap_in_hse06_ev": 3.7, "gap_in_r2scan_ev": 2.48, "levels": [{"charges": "+1/0", "above_valence_edge_in_hse06_ev": null, "below_conduction_edge_in_hse06_ev": null, "notes_on_hse06": ["Here there is no value, as a carrier is spread over the cell at charge 0."]}, {"charges": "0/−1", "above_valence_edge_in_hse06_ev": null, "below_conduction_edge_in_hse06_ev": null, "notes_on_hse06": ["Here there is no value, as a carrier is spread over the cell at charge 0."]}, {"charges": "+1/−1", "above_valence_edge_in_hse06_ev": 3.58, "below_conduction_edge_in_hse06_ev": 0.12, "above_valence_edge_in_r2scan_ev": 2.66, "notes_on_hse06": ["Here a carrier lies mainly on the film's atoms beyond the defect's first neighbours at charge −1, in a trap that the film has anyway or that the defect made."]}], "states_in_hse06": [{"charge": "+1", "unpaired_electrons": 0, "lowest_of_the_charges_tried_at_fermi_levels": "below 3.58 eV", "formation_energy_in_r2scan_ev": -5.9, "correction_included_in_hse06_ev": 0.41, "bonds_of_the_added_Hf": "O at 1.87, O at 1.96, O at 1.97, O at 1.98 Å", "unpaired_electrons_tried_in_either_method": [0], "starts": {"HSE06": 1, "r²SCAN": 6}, "largest_force_ev_per_angstrom": 0.041, "relaxed_positions_of_atoms_that_moved_over_0.15_angstrom": {"Ga8": [2.74, 6.5, 9.65], "O80": [1.51, 7.33, -0.07]}}, {"charge": "0", "unpaired_electrons": 1, "carriers": "some spread over the cell", "bonds_of_the_added_Hf": "O at 1.87, O at 1.96, O at 1.97, O at 1.98 Å", "atoms_with_most_spin": [{"atom": "Ga1", "spin": 0.04, "from_the_added_atom_angstrom": 3.6, "bonds": "O at 1.89, O at 1.91, O at 1.93, O at 2.01, O at 2.09 Å"}], "other_minima": [{"uncorrected_energy_over_this_in_hse06_ev": 0.36, "unpaired_electrons": 1, "carriers": "some trapped elsewhere in the film"}], "unpaired_electrons_tried_in_either_method": [1], "starts": {"HSE06": 3, "r²SCAN": 9}, "largest_force_ev_per_angstrom": 0.02, "relaxed_positions_of_atoms_that_moved_over_0.15_angstrom": {"Ga8": [2.74, 6.5, 9.64], "O80": [1.51, 7.32, -0.08]}}, {"charge": "−1", "unpaired_electrons": 0, "carriers": "some trapped elsewhere in the film", "lowest_of_the_charges_tried_at_fermi_levels": "above 3.58 eV", "formation_energy_in_r2scan_ev": -0.58, "correction_included_in_hse06_ev": 0.01, "bonds_of_the_added_Hf": "O at 1.93, O at 1.95, O at 2.00, O at 2.07, O at 2.17 Å", "shortest_new_or_shortened_unbridged_contacts_between_the_films_cations": ["Ga4–Ga32 at 2.35 Å"], "trapped_pairs": [{"what": "a pair of electrons", "mainly_on": [{"atom": "Ga4", "share": 0.25, "from_the_added_atom_angstrom": 3.1, "bonds": "O at 1.79, O at 1.94, O at 1.98, Ga at 2.35 Å"}, {"atom": "Ga32", "share": 0.22, "from_the_added_atom_angstrom": 4.5, "bonds": "O at 1.82, O at 1.90, O at 1.91, Ga at 2.35 Å"}, {"atom": "O87", "share": 0.1, "from_the_added_atom_angstrom": 3.8, "bonds": "Ga at 1.78, Ga at 1.79 Å"}]}], "other_minima": [{"uncorrected_energy_over_this_in_hse06_ev": 1.44, "unpaired_electrons": 0, "carriers": "some spread over the cell"}], "unpaired_electrons_tried_in_either_method": [0, 2], "starts": {"HSE06": 2, "r²SCAN": 12}, "largest_force_ev_per_angstrom": 0.028, "relaxed_positions_of_atoms_that_moved_over_0.15_angstrom": {"Ga1": [0.38, 8.4, 4.29], "Ga2": [7.99, 7.14, 8.85], "Ga4": [2.42, 0.26, 2.92], "Ga7": [9.22, 10.38, 2.46], "Ga10": [5.51, 4.16, 3.15], "Ga11": [-0.12, 8.71, 7.58], "Ga12": [5.37, 4.63, 6.35], "Ga15": [5.42, 1.16, 2.35], "Ga16": [6.15, 7.15, 4.01], "Ga17": [7.0, 11.29, 4.93], "Ga19": [9.52, 6.17, 6.04], "Ga21": [5.74, 7.83, 6.69], "Ga23": [2.88, 7.22, 3.78], "Ga26": [9.55, 2.89, 5.37], "Ga28": [4.45, 9.72, 4.61], "Ga30": [7.36, 6.5, 1.37], "Ga31": [8.38, 9.09, 5.69], "Ga32": [0.72, 1.61, 3.83], "Ga33": [7.64, 0.9, 7.99], "Ga36": [6.45, 9.46, 1.87], "Ga37": [7.44, 1.26, 11.0], "Ga39": [9.3, 10.03, 9.97], "Ga41": [2.27, 4.33, 2.39], "O42": [-0.23, 9.46, 2.93], "O43": [6.65, 8.52, 5.21], "O45": [4.77, 3.83, 4.79], "O47": [8.08, 0.15, 9.63], "O49": [5.9, -0.4, 3.19], "O50": [1.85, 3.15, 3.73], "O52": [2.77, 5.43, 3.88], "O53": [0.11, 2.04, 5.49], "O54": [6.22, 7.61, 8.4], "O56": [0.1, 6.89, 7.23], "O59": [1.47, 7.7, 2.73], "O60": [5.5, 6.3, 5.72], "O63": [8.25, 10.17, 4.11], "O64": [7.66, 10.75, 1.39], "O65": [7.62, 10.59, 6.62], "O66": [5.47, 0.5, 5.36], "O67": [0.03, 0.61, 9.17], "O68": [7.99, 2.07, 4.73], "O69": [8.35, 2.62, 1.03], "O70": [9.99, 9.63, 0.7], "O72": [6.42, 2.61, 2.75], "O73": [1.31, 9.5, 8.32], "O74": [2.41, 10.03, 1.27], "O76": [6.61, 5.6, 3.14], "O77": [9.26, 8.55, 8.87], "O78": [8.27, 7.25, 6.79], "O80": [1.31, 7.58, -0.24], "O82": [9.37, 4.41, 6.41], "O86": [4.35, 8.96, 6.38], "O87": [2.76, 10.11, 4.18], "O91": [9.96, 1.26, 2.77], "O92": [5.09, 9.05, 0.75], "O93": [4.52, 7.99, 3.67], "O95": [7.2, 7.59, -0.2], "O99": [10.22, 8.9, 5.88], "O100": [2.92, 7.25, 7.92], "O103": [1.87, 7.74, 5.28], "O104": [10.03, 6.5, 4.27], "Hf105": [0.88, 8.81, 1.18]}}]}